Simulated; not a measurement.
{"formula": "NaSr2UF8", "space_group": "I4/mmm", "property": "refractive index and optical absorption", "method": {"name": "r²SCAN+U by independent particles, moved to HSE06's gap, without excitons, local fields, phonons or spin–orbit coupling", "program": "dft", "known_error": "We have no test on magnets, and in our tests on 54 other crystals with direct gaps over 1.2 eV, it missed the refractive index measured below the gap by 3% on average."}, "notes": ["In a magnet one shift for all transitions is crude, and those within an ion's own shell, which colour many such crystals, are missing. With uranium, spin–orbit coupling could lower the edge by anything from almost nothing to about 1.2 eV, and no value from this spectrum is corrected for that. If p, d or f levels of uranium form a band edge, spin–orbit coupling mixes them, which can brighten a weak or forbidden transition, though not one that parity forbids. r²SCAN+U misplaces the f levels of uranium, so the transitions from or to them are unreliable.", "Spin–orbit coupling, which is left out, splits a partly filled f shell, and may change the gap and this spectrum markedly.", "The onsets share the error of HSE06's gap. We have no test on such magnets, and in our tests on four magnetic dioxides of actinides HSE06 missed the measured gap by 0.3 eV on average.", "The remaining notes are on the crystal's structure and ground state.", "The ground state's moments on uranium are the spins alone, without the orbital moments that spin–orbit coupling brings. The real moments on uranium, and their order, may be quite different, or they may vanish.", "In our tests on UO₂, CeO₂ and CeF₃, the gap in r²SCAN+U was about 1 to 3 eV too narrow (against the measured gaps in Chen and Kaltsoyannis, J. Phys. Chem. C 126, 11426, 2022; Lukens et al., Chemical Science, 2023; and Itoh et al., Journal of Luminescence, 2009).", "With spin–orbit coupling a gap in r²SCAN+U is usually too narrow, so it needn't be nearer the real one than the gap without.", "r²SCAN+U can choose the wrong magnetic order, or give one to a crystal that really has none."], "caution": "The crystal's structure or ground state is in some doubt; see the notes after the results.", "structure": {"cell": {"a": 5.731, "c": 11.461}, "sites": [["Na", "2a", 0, 0, 0], ["Sr", "4d", 0, 0.5, 0.25], ["U", "2b", 0, 0, 0.5], ["F", "16m", 0.244, 0.244, 0.3767]], "relaxed_in": "r²SCAN+U (U = 1 eV on uranium)", "starting_structure": "a calculated one, made by putting other elements into a structure from the Materials Project or the Crystallography Open Database and relaxing it with the learned potential PET-OMat"}, "values": {"refractive_index_at_long_wavelengths": 1.51, "electronic_permittivity": 2.28, "refractive_index_at_589_nm": 1.53, "refractive_index_at_589_nm_by_polarisation": {"across c": 1.52, "along c": 1.53}, "birefringence_at_long_wavelengths": 0.004, "birefringence_at_589_nm": 0.004, "abbe_number": null, "onset_of_direct_absorption_at_1_per_μm_eV": 3.38, "onset_above_band_gap_eV": 0.99, "onset_of_direct_absorption_at_10_per_μm_eV": 8.45, "direct_absorption_at_589_nm_per_μm": 0, "efficiency_of_an_ideal_solar_cell_0.5_μm_thick_by_direct_absorption_percent": 1.3}, "ground_state": {"method": "r²SCAN+U", "program": "dft", "energy_above_hull_meV_per_atom": 17, "magnetic_order": "ferromagnetic", "kind_of_order_is_decided_in_this_method": false}, "notes_on_the_results": {"notes": ["Every transition is moved up by 0.80 eV, which makes the least direct gap 2.40 eV, as in HSE06. That is also its band gap, to within 0.02 eV.", "The transition across r²SCAN+U's least direct gap, at Γ, is forbidden or nearly so: its Kane energy 2|p|²/m is under 0.01 eV. No transition at that point up to 3.0 eV higher has a mean Kane energy of 1 eV.", "Direct absorption that is under 1 per μm, but can still matter in a thick piece, begins at the least direct gap of 2.40 eV.", "The polarisations' onsets lie close together: their spread, from where one reaches 1 per μm to where all do, is 0.01 eV.", "Up to 9 eV, the mean ε₂, smoothed by 0.1 eV, has peaks of 0.28 at 3.8 eV, 0.15 at 5.3 eV and 0.34 at 6.4 eV.", "The mean index rises by 0.0125 from 656 to 486 nm, for an Abbe number of 42.1, which doesn't count, since the crystal absorbs at or near those wavelengths.", "Sunlight (AM1.5G) offers 7.7 mA/cm² above the band gap of 2.39 eV, of which a film 500 nm thick on a mirror, with no reflection at its front, absorbs 0.7. With only the radiative loss of a perfect absorber with that gap, a film's efficiency would be 1.3%.", "The remaining notes are on the crystal's structure and ground state.", "The magnetic order is undecided, since the lowest states are too close to rank with confidence.", "The gap depends on the order: in r²SCAN+U and on the same k-points, another state, with opposed spins and no net moment, has a gap that is 0.06 eV wider."]}, "run_times": {"this_property": ["HSE06 single point with band energies, 2 runs (12 atoms, 75 k-points, bands at 4 k-points, spin-polarised): 1.7 to 2.1 min each on 16 vCPUs (AMD EPYC).", "PBEsol+U single point, 2 runs (12 atoms, 16 k-points, spin-polarised): 4 to 6 s each on 4 vCPUs.", "PBEsol+U search for the lowest filling of the orbitals (12 atoms, 16 k-points, spin-polarised, light settings): 16 s on 4 vCPUs (Intel Xeon).", "r²SCAN+U single point with independent-particle optics, 2 runs (12 atoms, 256 k-points, spin-polarised): 63 s (1 k-point for the optics, 41 empty bands) and 6.2 min (62 empty bands, k·p interpolation between the k-points) on 4 vCPUs (Intel Xeon).", "Together these used 91 vCPU-minutes."]}}